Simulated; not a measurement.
{"formula": "CaY5In4", "space_group": "P4/mmm", "property": "electric field gradients and quadrupole couplings", "method": {"name": "r²SCAN", "program": "dft", "known_error": "These runs use the DFT code's usual PAW data, as the ground state did."}, "notes": ["The gradients are for atoms at rest. Vzz is the tensor's principal value of largest size. A coupling is the size of eQVzz/h, for the isotope's tabulated quadrupole moment Q (Stone, IAEA, INDC(NDS)-0833, 2021). A site's number counts its element's sites in the structure's order.", "Spin–orbit coupling is left out, which can move the gradients at and beside In. In our tests it moved some heavy elements' by next to nothing, and Bi's in Bi₂Se₃ by over half.", "The gradients are those of the magnetic state, whose order, uneven filling of the orbitals or slight distortion can give a site a gradient or an asymmetry that the structure's symmetry forbids. Where it makes a site's atoms differ, the largest is given. An NQR line leaves out the hyperfine field of that order, which would split it."], "caution": "Some of these results are doubtful; see the notes after them.", "values": {"sites": {"Ca": {"Vzz_1e21_V_per_m2": 0.55, "asymmetry": 0.72, "isotope": "43Ca", "quadrupole_coupling_size_MHz": 0.545, "highest_NQR_line_MHz": 0.11}, "Y1": {"Vzz_1e21_V_per_m2": 0.15, "asymmetry": 0.84}, "Y2": {"Vzz_1e21_V_per_m2": 0.34, "asymmetry": 0.28}, "Y3": {"Vzz_1e21_V_per_m2": null}, "In1": {"Vzz_1e21_V_per_m2": -4.55, "asymmetry": 0.08, "Vzz_axis": "along c", "isotope": "115In", "quadrupole_coupling_size_MHz": 84.9, "highest_NQR_line_MHz": 14.1}, "In2": {"Vzz_1e21_V_per_m2": -1.29, "asymmetry": 0.23, "Vzz_axis": "along c", "isotope": "115In", "quadrupole_coupling_size_MHz": 24.1, "highest_NQR_line_MHz": 3.99}}}, "structure": {"cell": {"a": 3.712, "c": 20.882}, "sites": [["Ca", "1a", 0, 0, 0], ["Y", "1d", 0.5, 0.5, 0.5], ["Y", "2h", 0.5, 0.5, 0.1327], ["Y", "2h", 0.5, 0.5, 0.3166], ["In", "2g", 0, 0, 0.2228], ["In", "2g", 0, 0, 0.4083]], "relaxed_in": "r²SCAN", "starting_structure": "a calculated one from the Alexandria database"}, "ground_state": {"method": "r²SCAN", "program": "dft", "energy_above_hull_meV_per_atom": 119, "magnetic_order": "antiferromagnetic", "kind_of_order_is_decided_in_this_method": false}, "notes_on_the_results": {"notes": ["In 10²¹ V/m², Vzz comes out as +0.2 (asymmetry 0.02) at Y3. That isn't given as a value, since it changes much with the k-points.", "At In2, a coarser mesh of k-points changes the gradient by 16%.", "By Löwdin's projections in the DFT code, In1's p orbital along the axis of Vzz holds 0.90 electrons, and the two across it 0.76 each on average; In2's p orbital along the axis of Vzz holds 0.80 electrons, and the two across it 0.77 each on average. These counts move charge from anions to cations, so they compare only between sites with like neighbours, and to about 0.03 electron. In our tests an imbalance of under 0.2 electron followed the gradient poorly.", "At Ca, Y1 and Y2, a coarser mesh of k-points may change the gradient by up to a quarter, or by 0.04 × 10²¹ V/m² where it is small.", "Where the asymmetry is near 1, Vzz's sign and axis say little.", "The remaining notes are on the crystal's structure and ground state.", "Started from a learned potential's guess instead, DFT relaxes the crystal into another form, with space group P4/mmm and 28.67 Å³ per atom, which is 4 meV per atom lower.", "The magnetic order is undecided, since the lowest states are too close to rank with confidence. DFT often gives a metal weak moments that the real one lacks, so this one's may not be real."]}, "run_times": {"this_property": ["r²SCAN single point with electric field gradients (20 atoms, 360 k-points, spin-polarised): 4.8 min on 16 vCPUs (Intel Xeon).", "r²SCAN single point with electric field gradients on a coarser k-mesh as a check (20 atoms, 168 k-points, spin-polarised): 57 s on 16 vCPUs (Intel Xeon).", "r²SCAN single point, 2 runs (20 atoms, 200 k-points, spin-polarised): 2.2 to 2.7 min each on 16 vCPUs.", "Together these used 2.9 vCPU-hours."]}}